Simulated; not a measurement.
{"series": "Ions by the loss of NEtMe from Sb(NEtMe)X2, in the gas", "what_changes": "the ligand X", "about": "These values are gathered from the members' own records, and the series may have further members that aren't given here. A pair of members is compared in the methods that have both. The methods disagree on it if two put it in opposite orders, each by more than any stated margin, and it's otherwise too close to tell if one is within that margin. Signs are counted likewise. A percentage is null where the mean size is within the margin. Agreement between methods doesn't show that they're right.", "quantities": [{"quantity": "the threshold at 0 K of dissociative attachment, with the electron on what is lost, in eV", "methods_and_checks": ["A threshold is the least energy that an electron has to bring for the parts at rest, with no barrier or resonance calculated, and a negative one means that the step gives out energy. Single points in PySCF, in a triple-zeta basis with diffuse functions (quadruple zeta for CCSD(T)), on ωB97X-D3(BJ) structures, with a shared spin–orbit shift and, unless the value is vertical, zero-point energy. A member may never have been made. Each ion has the lowest form that any start reached. Other isomers weren't searched for, and may lie lower. Thresholds of attachment aren't checked against measurements."], "members": [{"member": "e⁻ + SbH2(NEtMe) → SbH2 + NEtMe⁻ (X = H)", "ωB97M-V": 1.41, "PBE0-D3(BJ)": 1.41, "r²SCAN-D4": 1.26, "B2GP-PLYP-D3(BJ)": 1.46, "CCSD(T)": 1.43}, {"member": "e⁻ + SbMe2(NEtMe) → SbMe2 + NEtMe⁻ (X = Me)", "ωB97M-V": 1.62, "PBE0-D3(BJ)": 1.6, "r²SCAN-D4": 1.45, "B2GP-PLYP-D3(BJ)": 1.66, "CCSD(T)": 1.66}, {"member": "e⁻ + SbCl2(NEtMe) → SbCl2 + NEtMe⁻ (X = Cl)", "ωB97M-V": 1.78, "PBE0-D3(BJ)": 1.79, "r²SCAN-D4": 1.66, "B2GP-PLYP-D3(BJ)": 1.86, "CCSD(T)": 1.84}], "agreement": {"margin": 0.05, "all methods": {"on_each_member's_sign": {"agree": 3, "disagree": 0}, "on_each_pair's_order": {"agree": 3, "disagree": 0}}, "PBE0-D3(BJ) against ωB97M-V": {"on_each_member's_sign": {"agree": 3, "disagree": 0}, "on_each_pair's_order": {"agree": 3, "disagree": 0}, "mean_difference": -0.00333, "mean_absolute_difference_as_percent_of_the_mean_size": 0.6, "mean_absolute_difference_in_changes_between_members_as_percent_of_their_mean_size": 8.1}, "r²SCAN-D4 against ωB97M-V": {"on_each_member's_sign": {"agree": 3, "disagree": 0}, "on_each_pair's_order": {"agree": 3, "disagree": 0}, "mean_difference": -0.147, "mean_absolute_difference_as_percent_of_the_mean_size": 9.1, "mean_absolute_difference_in_changes_between_members_as_percent_of_their_mean_size": 13.5}, "B2GP-PLYP-D3(BJ) against ωB97M-V": {"on_each_member's_sign": {"agree": 3, "disagree": 0}, "on_each_pair's_order": {"agree": 3, "disagree": 0}, "mean_difference": 0.0567, "mean_absolute_difference_as_percent_of_the_mean_size": 3.5, "mean_absolute_difference_in_changes_between_members_as_percent_of_their_mean_size": 10.8}, "CCSD(T) against ωB97M-V": {"on_each_member's_sign": {"agree": 3, "disagree": 0}, "on_each_pair's_order": {"agree": 3, "disagree": 0}, "mean_difference": 0.04, "mean_absolute_difference_as_percent_of_the_mean_size": 2.5, "mean_absolute_difference_in_changes_between_members_as_percent_of_their_mean_size": 10.8}}}, {"quantity": "the threshold at 0 K of dissociative ionisation, in eV", "methods_and_checks": ["A threshold is the least energy that an electron has to bring for the parts at rest, with no barrier or resonance calculated, and a negative one means that the step gives out energy. Single points in PySCF, in a triple-zeta basis with diffuse functions (quadruple zeta for CCSD(T)), on ωB97X-D3(BJ) structures, with a shared spin–orbit shift and, unless the value is vertical, zero-point energy. A member may never have been made. Each ion has the lowest form that any start reached. Other isomers weren't searched for, and may lie lower. The check that follows covers only the members that are marked as within it. On 16 measured thresholds of dissociative ionisation (of halomethanes, three hydrides and three carbonyls), ωB97M-V is off by a mean of 0.25 eV (2.1%), which passes the limit of 3% that was set beforehand, as do its trends."], "members": [{"member": "e⁻ + SbH2(NEtMe) → SbH2⁺ + NEtMe + 2 e⁻ (X = H)", "ωB97M-V": 10.61, "PBE0-D3(BJ)": 10.64, "r²SCAN-D4": 10.64, "B2GP-PLYP-D3(BJ)": 10.64, "CCSD(T)": 10.65}, {"member": "e⁻ + SbMe2(NEtMe) → SbMe2⁺ + NEtMe + 2 e⁻ (X = Me)", "ωB97M-V": 9.66, "PBE0-D3(BJ)": 9.61, "r²SCAN-D4": 9.56, "B2GP-PLYP-D3(BJ)": 9.7, "CCSD(T)": 9.77}, {"member": "e⁻ + SbCl2(NEtMe) → SbCl2⁺ + NEtMe + 2 e⁻ (X = Cl)", "ωB97M-V": 10.68, "PBE0-D3(BJ)": 10.61, "r²SCAN-D4": 10.49, "B2GP-PLYP-D3(BJ)": 10.71, "CCSD(T)": 10.75}], "agreement": {"margin": 0.05, "all methods": {"on_each_member's_sign": {"agree": 3, "disagree": 0}, "on_each_pair's_order": {"agree": 2, "disagree": 1}}, "PBE0-D3(BJ) against ωB97M-V": {"on_each_member's_sign": {"agree": 3, "disagree": 0}, "on_each_pair's_order": {"agree": 2, "disagree": 0, "too_close_to_tell": 1}, "mean_difference": -0.03, "mean_absolute_difference_as_percent_of_the_mean_size": 0.5, "mean_absolute_difference_in_changes_between_members_as_percent_of_their_mean_size": 9.8}, "r²SCAN-D4 against ωB97M-V": {"on_each_member's_sign": {"agree": 3, "disagree": 0}, "on_each_pair's_order": {"agree": 2, "disagree": 1}, "mean_difference": -0.0867, "mean_absolute_difference_as_percent_of_the_mean_size": 1.0, "mean_absolute_difference_in_changes_between_members_as_percent_of_their_mean_size": 21.6}, "B2GP-PLYP-D3(BJ) against ωB97M-V": {"on_each_member's_sign": {"agree": 3, "disagree": 0}, "on_each_pair's_order": {"agree": 3, "disagree": 0}, "mean_difference": 0.0333, "mean_absolute_difference_as_percent_of_the_mean_size": 0.3, "mean_absolute_difference_in_changes_between_members_as_percent_of_their_mean_size": 1.0}, "CCSD(T) against ωB97M-V": {"on_each_member's_sign": {"agree": 3, "disagree": 0}, "on_each_pair's_order": {"agree": 3, "disagree": 0}, "mean_difference": 0.0733, "mean_absolute_difference_as_percent_of_the_mean_size": 0.7, "mean_absolute_difference_in_changes_between_members_as_percent_of_their_mean_size": 6.9}}}, {"quantity": "the threshold at 0 K of dissociative attachment, with the electron on what remains, in eV", "methods_and_checks": ["A threshold is the least energy that an electron has to bring for the parts at rest, with no barrier or resonance calculated, and a negative one means that the step gives out energy. Single points in PySCF, in a triple-zeta basis with diffuse functions (quadruple zeta for CCSD(T)), on ωB97X-D3(BJ) structures, with a shared spin–orbit shift and, unless the value is vertical, zero-point energy. A member may never have been made. Each ion has the lowest form that any start reached. Other isomers weren't searched for, and may lie lower. Thresholds of attachment aren't checked against measurements."], "members": [{"member": "e⁻ + SbH2(NEtMe) → SbH2⁻ + NEtMe (X = H)", "ωB97M-V": 0.66, "PBE0-D3(BJ)": 0.61, "r²SCAN-D4": 0.49, "B2GP-PLYP-D3(BJ)": 0.78, "CCSD(T)": 0.72}, {"member": "e⁻ + SbMe2(NEtMe) → SbMe2⁻ + NEtMe (X = Me)", "ωB97M-V": 1.35, "PBE0-D3(BJ)": 1.31, "r²SCAN-D4": 1.19, "B2GP-PLYP-D3(BJ)": 1.43, "CCSD(T)": 1.38}, {"member": "e⁻ + SbCl2(NEtMe) → SbCl2⁻ + NEtMe (X = Cl)", "note": "The methods disagree on the spin of SbCl2⁻: the triplet is lower in PBE0-D3(BJ) and r²SCAN-D4, by up to 0.10 eV. The relaxed SbCl2⁻ is taken as the singlet in every method.", "ωB97M-V": 0.47, "PBE0-D3(BJ)": 0.49, "r²SCAN-D4": 0.43, "B2GP-PLYP-D3(BJ)": 0.61, "CCSD(T)": 0.58}], "agreement": {"margin": 0.05, "all methods": {"on_each_member's_sign": {"agree": 3, "disagree": 0}, "on_each_pair's_order": {"agree": 3, "disagree": 0}}, "PBE0-D3(BJ) against ωB97M-V": {"on_each_member's_sign": {"agree": 3, "disagree": 0}, "on_each_pair's_order": {"agree": 3, "disagree": 0}, "mean_difference": -0.0233, "mean_absolute_difference_as_percent_of_the_mean_size": 4.4, "mean_absolute_difference_in_changes_between_members_as_percent_of_their_mean_size": 8.0}, "r²SCAN-D4 against ωB97M-V": {"on_each_member's_sign": {"agree": 3, "disagree": 0}, "on_each_pair's_order": {"agree": 3, "disagree": 0}, "mean_difference": -0.123, "mean_absolute_difference_as_percent_of_the_mean_size": 14.9, "mean_absolute_difference_in_changes_between_members_as_percent_of_their_mean_size": 14.8}, "B2GP-PLYP-D3(BJ) against ωB97M-V": {"on_each_member's_sign": {"agree": 3, "disagree": 0}, "on_each_pair's_order": {"agree": 3, "disagree": 0}, "mean_difference": 0.113, "mean_absolute_difference_as_percent_of_the_mean_size": 13.7, "mean_absolute_difference_in_changes_between_members_as_percent_of_their_mean_size": 6.8}, "CCSD(T) against ωB97M-V": {"on_each_member's_sign": {"agree": 3, "disagree": 0}, "on_each_pair's_order": {"agree": 3, "disagree": 0}, "mean_difference": 0.0667, "mean_absolute_difference_as_percent_of_the_mean_size": 8.1, "mean_absolute_difference_in_changes_between_members_as_percent_of_their_mean_size": 9.1}}}]}